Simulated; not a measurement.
{"formula": "TaMnRuGe", "space_group": "F-43m", "property": "orbital make-up of the electronic states", "method": {"name": "r²SCAN, with Löwdin's projections of the states", "program": "our DFT code", "known_error": "In our tests on 61 crystals, our DFT code and VASP agreed within 0.05 eV on a centre and 1 point on a share nine times in ten, but another choice of orbitals often changes a share by 10 to 60% of itself, and typically moves a centre by 0.1 eV, or by 0.3 for an early metal's d and 0.7 for a metal's p."}, "notes": ["Our DFT code projects the states on free atoms' orbitals, made orthogonal by Löwdin's method, and our own script averages over energy, so counts and shares are approximate.", "A shell's centre is the mean energy of the middle 80% of its filled states, over all its element's atoms, and its marks are the means around their 10% and 90% points. Its count includes its share of the bonds, so a formally empty shell has one too.", "Energies are from the valence-band top, and states are counted down to −12 eV, or −17 for Ta 5d, Ge 4s and Ge 4p. A shell may have gaps between its marks, so its centre is a mean and needn't be a level. Weight in a distant band can pull a mark far out, and the centre too.", "The shares of the highest filled and the lowest empty state are means over any states that are degenerate with them. Those within 0.3 eV can differ, since a flatter band nearby can outweigh that state.", "The rest of the states lies in shells that aren't named, such as most elements' outer s, or in no orbital, as between the atoms. Most metals' empty p shells aren't projected on, so their neighbours' counts and shares take in part of that weight.", "These states are calculated without spin–orbit coupling, which would split Ta 5d, and could mix or swap the make-up of the band edges.", "The remaining notes are on the crystal's structure and ground state.", "In an intermetallic compound, boride, carbide or silicide of a transition metal, the gap in r²SCAN can be too wide as well as too narrow."], "values": {"filled_shells": {"Ta 5d": {"electrons_per_atom": 3.9, "centre_eV": -3.67, "lower_mark_eV": -6.8, "upper_mark_eV": -2.0}, "Mn 3d": {"electrons_per_atom": 6.1, "centre_eV": -1.73, "lower_mark_eV": -4.2, "upper_mark_eV": -0.8}, "Ru 4d": {"electrons_per_atom": 7.4, "centre_eV": -3.57, "lower_mark_eV": -5.9, "upper_mark_eV": -1.4}, "Ge 4s": {"electrons_per_atom": 1.3, "centre_eV": -10.58, "lower_mark_eV": -11.5, "upper_mark_eV": -5.8}, "Ge 4p": {"electrons_per_atom": 2.9, "centre_eV": -5.0, "lower_mark_eV": -7.0, "upper_mark_eV": -2.4}}, "shares_within_0.3_eV_of_the_valence_band_top_percent": {"Mn 3d": 53, "Ru 4d": 25, "Ta 5d": 14, "Ge 4p": 2, "the rest": 6}, "shares_within_0.3_eV_of_the_conduction_band_bottom_percent": {"Ta 5d": 91, "Ru 4d": 2, "Mn 3d": 2, "Ge 4p": 1, "the rest": 3}, "shares_of_the_highest_filled_state_percent": {"Mn 3d": 46, "Ru 4d": 25, "Ta 5d": 21, "Ge 4p": 1, "the rest": 7}, "shares_of_the_lowest_empty_state_percent": {"Ta 5d": 97, "the rest": 3}}, "structure": {"cell": {"a": 6.038}, "sites": [["Ta", "4a", 0, 0, 0], ["Mn", "4c", 0.25, 0.25, 0.25], ["Ru", "4d", 0.75, 0.75, 0.75], ["Ge", "4b", 0.5, 0.5, 0.5]], "relaxed_in": "r²SCAN", "starting_structure": "a calculated one from the Open Quantum Materials Database"}, "ground_state": {"method": "r²SCAN", "program": "our DFT code", "energy_above_hull_meV_per_atom": 96, "magnetic_order": "none"}, "run_times": {"this_property": ["Our DFT code, r²SCAN single point with density of states (4 atoms, 10×10×10 k-mesh, 16×16×16 k-mesh for the density of states): 15 s on 4 vCPUs (AMD EPYC)."]}}